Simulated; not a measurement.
{"formula": "KReF8", "space_group": "P4/nmm", "property": "relaxed structure and formation energy", "method": {"name": "r²SCAN", "program": "dft", "known_error": "On oxides and halides in our tests, it missed measured formation enthalpies by 0.07 eV per atom and volumes by 1% on average. Its competing phases and elements may have used any of our builds. Put on one zero, their energies agreed within 0.13 meV per atom in nine of ten, but about one magnetic run in fifty ended in another state."}, "notes": ["A learned potential took the relaxation's first steps, and DFT finished it. No distortion of lower symmetry was looked for, except any that an order of spins or orbitals brings, so the crystal may be unstable against one.", "The values with spin–orbit coupling rest on a further run, with no atom moved. All the others leave it out.", "The hull is built from a list of measured and predicted phases of these elements, in the same method. Most of those were relaxed by a learned potential and then loosely by DFT, which in a few left the potential's cell as it was.", "In our tests the cohesive energies of 22 transition metals missed by 0.4 eV per atom on average, and a compound carries its elements' errors in proportion.", "A label such as F1 counts that element's sites, in the structure's order.", "The formation energy is relative to bcc K, hcp Re and F₂ molecules.", "Our list of phases has no other structure of this formula, so none was compared.", "The gap of a halide in r²SCAN is typically 25 to 35% too narrow, by our tests."], "structure": {"origin_choice": 2, "cell": {"a": 7.324, "c": 4.949}, "sites": [["K", "2a", 0.75, 0.25, 0], ["Re", "2c", 0.25, 0.25, 0.3951], ["F", "8i", 0.25, 0.0314, 0.598], ["F", "8j", 0.0965, 0.0965, 0.1834]], "relaxed_in": "r²SCAN", "before_relaxation": {"source": "a guess, made by putting other elements into another crystal's structure, and relaxing or resizing it with learned potentials", "space_group": "P4/nmm", "origin_choice": 2, "cell": {"a": 7.336, "c": 4.982}, "sites": [["K", "2a", 0.75, 0.25, 0], ["Re", "2c", 0.25, 0.25, 0.4164], ["F", "8i", 0.25, 0.0317, 0.6181], ["F", "8j", 0.0964, 0.0964, 0.2072]]}}, "values": {"formation_energy_eV_per_atom": -2.471, "energy_above_hull_meV_per_atom": 0, "cohesive_energy_eV_per_atom": 4.01, "band_gap_eV": 2.21, "gap_is_direct": false, "least_direct_gap_eV": 2.25, "density_g_per_cm3": 4.72, "volume_Å3_per_atom": 13.27, "magnetic_order": "none", "formation_energy_with_spin_orbit_eV_per_atom": -2.463, "band_gap_with_spin_orbit_eV": 2.2, "least_direct_gap_with_spin_orbit_eV": 2.24, "dimensions_of_bonding": 3, "is_polar": false, "nearest_neighbours_Å": {"Re–F": 1.89, "K–F": 2.86}, "neighbours": {"K": "12 F (4 at 2.86 and 8 at 2.92 Å)", "Re": "8 F (4 at 1.89 and 4 at 1.90 Å) [ReF₈ square antiprism]", "F1": "1 Re at 1.89 Å and 1 K at 2.86 Å", "F2": "1 Re at 1.90 Å and 2 K at 2.92 Å"}, "lowest_mixture_of_other_formulas": [{"formula": "ReF7", "space_group": "P-1", "share_of_atoms": 0.48, "formation_energy_eV_per_atom": -2.246, "structure_is_from": "the Materials Project"}, {"formula": "K2ReF8", "space_group": "Pnma", "share_of_atoms": 0.44, "formation_energy_eV_per_atom": -2.739, "structure_is_from": "the Materials Project"}, {"formula": "KF3", "space_group": "Pnma", "share_of_atoms": 0.08, "formation_energy_eV_per_atom": -1.571, "structure_is_by_analogy": true}], "energy_above_that_mixture_meV_per_atom": -62}, "notes_on_the_results": {"notes": ["No moments survive from a start with parallel spins.", "The band gap is indirect, from Z to Γ. The least direct gap lies at Γ."]}, "run_times": {"relaxation_and_ground_state": ["The learned potential PET-MAD, first guess at the structure, which DFT may not use (20 atoms): 11 s on 4 vCPUs (AMD EPYC).", "r²SCAN single point, 3 runs (20 atoms): from 6 s (24 k-points) to 30 s (144 k-points) on 4 vCPUs, summing to 50 s.", "r²SCAN relaxation (20 atoms, 48 k-points, 6 steps): 16 s on 4 vCPUs (AMD EPYC).", "r²SCAN single point with band energies, 2 runs (20 atoms, 48 k-points): 8 s (bands at 6 k-points) and 14 s (bands at 33 k-points) on 4 vCPUs (AMD EPYC).", "r²SCAN+SOC single point with band energies (20 atoms, 24 k-points, bands at 11 k-points): 11 s on 16 vCPUs (AMD EPYC).", "Together these used 9.5 vCPU-minutes."]}}